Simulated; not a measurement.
{"formula": "Mg2Pt4Cu3", "space_group": "C2/m", "property": "optical response and colour of a metal", "method": {"name": "r²SCAN", "program": "dft", "known_error": "In our tests on 21 metals, its reflectance near 633 nm missed the measured one by 4 percentage points in the median, but by 19 to 28 in copper, TiN and AuAl₂, and in an earlier test by 38 in VN."}, "notes": ["The spectrum is that of independent particles, without local fields or spin–orbit coupling. The free electrons' damping isn't calculated, but taken as 0.1 eV. The transitions between bands are smeared by 0.1 eV, and their lifetimes, which would smooth peaks and dips, are left out.", "A reflectance is a flat surface's at normal incidence, and the colour is that of its mirror reflection in daylight. They and ε are means over polarisations. The film is free-standing and has that mean ε, and the sunlight is AM1.5G. The sphere is far smaller than the wavelength, and a value for a range is a mean over photon energy.", "r²SCAN puts the filled d bands of Cu too high, so any transitions from them begin too low, in a true metal by some tenths of an eV.", "The lowest plasmon is taken as the first energy at which ε₁ rises through zero with an ε₂ under 2, or under 5 if that zero is sharp."], "structure": {"cell": {"a": 8.4, "b": 3.934, "c": 8.102, "beta": 107.29}, "sites": [["Mg", "4i", 0.3263, 0, 0.777], ["Pt", "4i", 0.014, 0, 0.3397], ["Pt", "4i", 0.3374, 0, 0.1123], ["Cu", "2a", 0, 0, 0], ["Cu", "4i", 0.3432, 0, 0.4468]], "relaxed_in": "r²SCAN", "starting_structure": "a calculated one from the Alexandria database"}, "values": {"unscreened_plasma_energy_of_free_electrons_eV": 5.29, "least_unscreened_plasma_energy_over_polarisations_eV": 4.96, "polarisation_of_plasmon_and_onset": "in the direction in which the crystal conducts best", "lowest_plasmon_eV": null, "interband_onset_eV": null, "reflectance_percent": {"450 nm": 59, "550 nm": 63, "633 nm": 64, "650 nm": 65}, "permittivity_at_633_nm": {"ε1": -9.4, "ε2": 22}, "interband_ε2": {"0.5 eV": 62, "0.75 eV": 52, "1 eV": 41, "1.25 eV": 31, "1.5 eV": 28, "2 eV": 21, "3 eV": 10, "5 eV": 5.4}, "plasmonic_quality_−ε1/ε2_at_633_nm": 0.43, "colour_CIELAB": {"L*": 83, "a*": 0, "b*": 4, "C*": 4}, "sunlight_absorbed_by_an_opaque_piece_percent": 34, "daylight_through_a_10_nm_film_percent": 23, "width_of_hyperbolic_range_eV": 0.0, "absorption_of_a_small_sphere_in_water_um2_per_um3": {"400 to 700 nm": 18, "700 to 1350 nm": 4.3}, "mean_interband_ε2_from_800_to_2500_nm": 41}, "ground_state": {"method": "r²SCAN", "program": "dft", "energy_above_hull_meV_per_atom": 59, "magnetic_order": "none"}, "notes_on_the_results": {"notes": ["The free electrons' plasma energy is 5.29 eV (5.8 at 36° from a, 5.0 at 53° from c and 5.0 along b). The plasmon is given for light polarised in the direction in which the crystal conducts best. That polarisation's ε₁ first rises through zero at 7.56 eV, but with an ε₂ of 3.4 that is too damped to count as a plasmon. With such a loss a zero counts only if its width is under a fifth of its energy, and this one's width is more than that energy. That polarisation has no plasmon up to 24 eV.", "For light polarised in the direction in which the crystal conducts best, the ε₂ of the transitions between bands is already over 1 at 0.3 eV, the lowest energy that is looked at, so no onset is given.", "At 633 nm, depending on the polarisation, the reflectance runs from 62 to 66%, a contrast of 4 points.", "The absorption of a small sphere of it in water has no strong, clear peak between 0.5 and 5 eV, but rises to 77 μm² per μm³ by 5 eV. The sphere's plasmon needs ε₁ near −3.5 and a small ε₂.", "From 7.56 eV to 8 eV, the highest that is looked at, ε₁ is negative for one polarisation and positive for another, and that is the widest of several such stretches. But to count as hyperbolic it has to be larger in size than ε₂ in both, and no such range is 0.05 eV wide. Within that stretch it comes nearest at 7.84 eV, where ε is −0.10 + 3.3i at 41° from c and 0.09 + 3.4i at 24° from a."]}, "run_times": {"this_property": ["r²SCAN single point with independent-particle optics (9 atoms, 576 k-points, 144-point k-mesh for the optics, 136 bands, k·p interpolation between the k-points): 53 s on 16 vCPUs (AMD EPYC)."]}}